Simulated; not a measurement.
{"formula": "Ca2Ni3PtSn4", "space_group": "P-4m2", "property": "optical response and colour of a metal", "method": {"name": "r²SCAN", "program": "dft", "known_error": "In our tests on 21 metals, its reflectance near 633 nm missed the measured one by 4 percentage points in the median, but by 19 to 28 in copper, TiN and AuAl₂, and in an earlier test by 38 in VN."}, "notes": ["The spectrum is that of independent particles, without local fields or spin–orbit coupling. The free electrons' damping isn't calculated, but taken as 0.1 eV. The transitions between bands are smeared by 0.1 eV, and their lifetimes, which would smooth peaks and dips, are left out.", "A reflectance is a flat surface's at normal incidence, and the colour is that of its mirror reflection in daylight. They and ε are means over polarisations. The film is free-standing and has that mean ε, and the sunlight is AM1.5G. The sphere is far smaller than the wavelength, and a value for a range is a mean over photon energy.", "The lowest plasmon is taken as the first energy at which ε₁ rises through zero with an ε₂ under 2, or under 5 if that zero is sharp. The strongest peak of energy loss can lie far higher. Over 8 eV ε₁ often grazes zero, so the plasmon can be many eV wide, and another zero could have counted. Its energy hasn't been tested against measurement."], "structure": {"cell": {"a": 4.405, "c": 10.44}, "sites": [["Ca", "2g", 0, 0.5, 0.2458], ["Ni", "1a", 0, 0, 0], ["Ni", "2g", 0, 0.5, 0.6264], ["Pt", "1b", 0.5, 0.5, 0], ["Sn", "1c", 0.5, 0.5, 0.5], ["Sn", "1d", 0, 0, 0.5], ["Sn", "2g", 0, 0.5, 0.8648]], "relaxed_in": "r²SCAN", "starting_structure": "a calculated one from the Alexandria database"}, "values": {"unscreened_plasma_energy_of_free_electrons_eV": 4.73, "least_unscreened_plasma_energy_over_polarisations_eV": 3.54, "polarisation_of_plasmon_and_onset": "across c", "lowest_plasmon_eV": 13.89, "interband_onset_eV": null, "reflectance_percent": {"450 nm": 42, "550 nm": 51, "633 nm": 61, "650 nm": 62}, "permittivity_at_633_nm": {"ε1": -6.9, "ε2": 11}, "interband_ε2": {"0.5 eV": 86, "0.75 eV": 54, "1 eV": 28, "1.25 eV": 18, "1.5 eV": 19, "2 eV": 10, "3 eV": 7.7, "5 eV": 6.7}, "plasmonic_quality_−ε1/ε2_at_633_nm": 0.64, "colour_CIELAB": {"L*": 78, "a*": 3, "b*": 10, "C*": 11}, "sunlight_absorbed_by_an_opaque_piece_percent": 37, "daylight_through_a_10_nm_film_percent": 40, "width_of_hyperbolic_range_eV": 0.0, "absorption_of_a_small_sphere_in_water_um2_per_um3": {"400 to 700 nm": 27, "700 to 1350 nm": 5.7}, "mean_interband_ε2_from_800_to_2500_nm": 38}, "ground_state": {"method": "r²SCAN", "program": "dft", "energy_above_hull_meV_per_atom": 69, "magnetic_order": "none"}, "notes_on_the_results": {"notes": ["The free electrons' plasma energy is 4.73 eV (5.2 across c and 3.5 along c). The plasmon is given for light polarised across c, where the crystal conducts best. That polarisation's ε₁ first rises through zero at 3.37 eV, but with an ε₂ of 6.9 that is too damped to count as a plasmon. The lowest zero that is sharp, or has little loss, is the plasmon at 13.89 eV.", "Up to 8 eV, the mean ε₂ of the transitions between bands has a local peak of 9.5 at 3.8 eV. For light polarised across c, the ε₂ of the transitions between bands is already over 1 at 0.3 eV, the lowest energy that is looked at, so no onset is given. A clear window, in which it stays under 1 just above the plasmon, is looked for only where the plasmon lies under 5 eV.", "At 633 nm, depending on the polarisation, it reflects 58% across c and 66% along c, a contrast of 8 points.", "The absorption of a small sphere of it in water has no strong, clear peak between 0.5 and 5 eV, but rises to 66 μm² per μm³ by 5 eV. The sphere's plasmon needs ε₁ near −3.5 and a small ε₂.", "From 2.90 eV to 3.37 eV, ε₁ is negative for one polarisation and positive for another, and that is the widest of several such stretches. But to count as hyperbolic it has to be larger in size than ε₂ in both, and no such range is 0.05 eV wide. Within that stretch it comes nearest at 3.03 eV, where ε is −1.5 + 8.7i across c and 1.0 + 5.7i along c."]}, "run_times": {"this_property": ["r²SCAN single point with independent-particle optics (10 atoms, 294 k-points, 147-point k-mesh for the optics, 167 bands, k·p interpolation between the k-points): 1.9 min on 4 vCPUs (AMD EPYC)."]}}